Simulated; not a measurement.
{"formula": "Sr2CaAg3Sn4", "space_group": "P-4m2", "property": "optical response and colour of a metal", "method": {"name": "r²SCAN", "program": "dft", "known_error": "In our tests on 21 metals, its reflectance near 633 nm missed the measured one by 4 percentage points in the median, but by 19 to 28 in copper, TiN and AuAl₂, and in an earlier test by 38 in VN."}, "notes": ["The spectrum is that of independent particles, without local fields or spin–orbit coupling. The free electrons' damping isn't calculated, but taken as 0.1 eV. The transitions between bands are smeared by 0.1 eV, and their lifetimes, which would smooth peaks and dips, are left out.", "A reflectance is a flat surface's at normal incidence, and the colour is that of its mirror reflection in daylight. They and ε are means over polarisations. The film is free-standing and has that mean ε, and the sunlight is AM1.5G. The sphere is far smaller than the wavelength, and a value for a range is a mean over photon energy. The dip is the lowest clear local minimum from 390 to 750 nm, and its place is only rough.", "r²SCAN puts the filled d bands of Ag too high, so any transitions from them begin too low, in a true metal by some tenths of an eV.", "The lowest plasmon is taken as the first energy at which ε₁ rises through zero with an ε₂ under 2, or under 5 if that zero is sharp. The strongest peak of energy loss can lie far higher. Over 8 eV ε₁ often grazes zero, so the plasmon can be many eV wide, and another zero could have counted. Its energy hasn't been tested against measurement."], "values": {"unscreened_plasma_energy_of_free_electrons_eV": 4.04, "least_unscreened_plasma_energy_over_polarisations_eV": 1.38, "polarisation_of_plasmon_and_onset": "across c", "lowest_plasmon_eV": 11.78, "interband_onset_eV": null, "reflectance_percent": {"450 nm": 48, "550 nm": 51, "633 nm": 56, "650 nm": 58}, "permittivity_at_633_nm": {"ε1": -0.65, "ε2": 16}, "dip_in_reflectance": {"wavelength_nm": 410, "reflectance_percent": 43}, "interband_ε2": {"0.5 eV": 30, "0.75 eV": 25, "1 eV": 24, "1.25 eV": 14, "1.5 eV": 14, "2 eV": 16, "3 eV": 9.1, "5 eV": 4.6}, "plasmonic_quality_−ε1/ε2_at_633_nm": 0.04, "colour_CIELAB": {"L*": 77, "a*": 2, "b*": 5, "C*": 5}, "sunlight_absorbed_by_an_opaque_piece_percent": 41, "daylight_through_a_10_nm_film_percent": 30, "width_of_hyperbolic_range_eV": 0.35, "absorption_of_a_small_sphere_in_water_um2_per_um3": {"400 to 700 nm": 24, "700 to 1350 nm": 5.2}, "mean_interband_ε2_from_800_to_2500_nm": 21}, "structure": {"cell": {"a": 4.573, "c": 13.084}, "sites": [["Sr", "2g", 0, 0.5, 0.2684], ["Ca", "1a", 0, 0, 0], ["Ag", "1b", 0.5, 0.5, 0], ["Ag", "2g", 0, 0.5, 0.635], ["Sn", "1c", 0.5, 0.5, 0.5], ["Sn", "1d", 0, 0, 0.5], ["Sn", "2g", 0, 0.5, 0.8438]], "relaxed_in": "r²SCAN", "starting_structure": "a calculated one from the Alexandria database"}, "ground_state": {"method": "r²SCAN", "program": "dft", "energy_above_hull_meV_per_atom": 103, "magnetic_order": "none"}, "notes_on_the_results": {"notes": ["The free electrons' plasma energy is 4.04 eV (4.9 across c and 1.4 along c). The plasmon is given for light polarised across c, where the crystal conducts best. With the transitions between bands, the lowest plasmon lies at 11.78 eV, where that polarisation's ε₁ rises through zero and ε₂, with the free electrons' part, is 0.53.", "Up to 8 eV, the mean ε₂ of the transitions between bands has a local peak of 16 at 1.8 eV. For light polarised across c, the ε₂ of the transitions between bands is already over 1 at 0.3 eV, the lowest energy that is looked at, so no onset is given. A clear window, in which it stays under 1 just above the plasmon, is looked for only where the plasmon lies under 5 eV.", "At 633 nm, by axis, ε is −5.2 + 8.9i across c and 8.4 + 32i along c.", "The absorption of a small sphere of it in water has no strong, clear peak between 0.5 and 5 eV, but rises to 111 μm² per μm³ by 5 eV. The sphere's plasmon needs ε₁ near −3.5 and a small ε₂.", "From 1.17 eV to 1.52 eV the crystal is hyperbolic: ε₁ is negative for one polarisation and positive for another, and in both larger in size than ε₂. The loss matters least at 1.28 eV, where ε is −21 + 17i across c and 19 + 6.1i along c. Its lower end is set by the negative ε₁, and just beyond it ε is −26 + 26i across c. Its upper end is set by the negative ε₁, and just beyond it ε is −13 + 13i across c."]}, "run_times": {"this_property": ["r²SCAN single point with independent-particle optics (10 atoms, 256 k-points, 128-point k-mesh for the optics, 163 bands, k·p interpolation between the k-points): 3.4 min on 4 vCPUs (Intel Xeon)."]}}